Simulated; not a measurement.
{"formula": "Y3MgIn2", "space_group": "P4/mmm", "property": "optical response and colour of a metal", "method": {"name": "r²SCAN", "program": "dft", "known_error": "In our tests on 21 metals, its reflectance near 633 nm missed the measured one by 4 percentage points in the median, but by 19 to 28 in copper, TiN and AuAl₂, and in an earlier test by 38 in VN."}, "notes": ["The spectrum is that of independent particles, without local fields or spin–orbit coupling. The free electrons' damping isn't calculated, but taken as 0.1 eV. The transitions between bands are smeared by 0.1 eV, and their lifetimes, which would smooth peaks and dips, are left out.", "A reflectance is a flat surface's at normal incidence, and the colour is that of its mirror reflection in daylight. They and ε are means over polarisations. The film is free-standing and has that mean ε, and the sunlight is AM1.5G. The sphere is far smaller than the wavelength, and a value for a range is a mean over photon energy.", "The lowest plasmon is taken as the first energy at which ε₁ rises through zero with an ε₂ under 2, or under 5 if that zero is sharp. The strongest peak of energy loss can lie far higher. Over 8 eV ε₁ often grazes zero, so the plasmon can be many eV wide, and another zero could have counted. Its energy hasn't been tested against measurement."], "caution": "The crystal's structure or ground state is in some doubt; see the notes after the results.", "values": {"unscreened_plasma_energy_of_free_electrons_eV": 2.87, "least_unscreened_plasma_energy_over_polarisations_eV": 2.04, "polarisation_of_plasmon_and_onset": "across c", "lowest_plasmon_eV": 12.24, "interband_onset_eV": null, "reflectance_percent": {"450 nm": 59, "550 nm": 57, "633 nm": 61, "650 nm": 62}, "permittivity_at_633_nm": {"ε1": -5.1, "ε2": 24}, "interband_ε2": {"0.5 eV": 16, "0.75 eV": 11, "1 eV": 26, "1.25 eV": 39, "1.5 eV": 34, "2 eV": 22, "3 eV": 11, "5 eV": 5.4}, "plasmonic_quality_−ε1/ε2_at_633_nm": 0.22, "colour_CIELAB": {"L*": 81, "a*": 2, "b*": 0, "C*": 2}, "sunlight_absorbed_by_an_opaque_piece_percent": 42, "daylight_through_a_10_nm_film_percent": 22, "width_of_hyperbolic_range_eV": 0.0, "absorption_of_a_small_sphere_in_water_um2_per_um3": {"400 to 700 nm": 16, "700 to 1350 nm": 3.4}, "mean_interband_ε2_from_800_to_2500_nm": 26}, "structure": {"cell": {"a": 3.768, "c": 11.273}, "sites": [["Y", "1a", 0, 0, 0], ["Y", "2g", 0, 0, 0.3344], ["Mg", "1d", 0.5, 0.5, 0.5], ["In", "2h", 0.5, 0.5, 0.1722]], "relaxed_in": "r²SCAN", "starting_structure": "a calculated one from the Alexandria database"}, "ground_state": {"method": "r²SCAN", "program": "dft", "energy_above_hull_meV_per_atom": 51, "magnetic_order": "none"}, "notes_on_the_results": {"notes": ["The free electrons' plasma energy is 2.87 eV (3.2 across c and 2.0 along c). The plasmon is given for light polarised across c, where the crystal conducts best. That polarisation's ε₁ first rises through zero at 0.56 eV, but with an ε₂ of 17 that is too damped to count as a plasmon. The lowest zero that is sharp, or has little loss, is the plasmon at 12.24 eV.", "Up to 8 eV, the mean ε₂ of the transitions between bands has local peaks of 39 at 1.3 eV and 6.6 at 5.7 eV. For light polarised across c, the ε₂ of the transitions between bands is already over 1 at 0.3 eV, the lowest energy that is looked at, so no onset is given. A clear window, in which it stays under 1 just above the plasmon, is looked for only where the plasmon lies under 5 eV.", "The absorption of a small sphere of it in water has no strong, clear peak between 0.5 and 5 eV, but rises to 82 μm² per μm³ by 5 eV. The sphere's plasmon needs ε₁ near −3.5 and a small ε₂.", "From 1.67 eV to 1.83 eV, ε₁ is negative for one polarisation and positive for another. But to count as hyperbolic it has to be larger in size than ε₂ in both, and no such range is 0.05 eV wide. Within that stretch it comes nearest at 1.74 eV, where ε is −3.1 + 33i across c and 2.9 + 32i along c.", "The remaining notes are on the crystal's structure and ground state.", "Another structure of this formula, one from Alexandria in space group Cmmm, lies 24 meV per atom below the crystal."]}, "run_times": {"this_property": ["r²SCAN single point with independent-particle optics (6 atoms, 384 k-points, 192-point k-mesh for the optics, 97 bands, k·p interpolation between the k-points): 33 s on 4 vCPUs (Intel Xeon)."]}}